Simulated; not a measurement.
{"formula": "AgCd2AlTe4", "space_group": "I-42m", "property": "point defect", "of": {"defect": "Si on Al's site"}, "method": {"name": "r²SCAN+rVV10 supercell at one k-point, searched from several starting structures in PBEsol, corrected for its size, and set against HSE06's band edges", "program": "VASP 6.6.1, with our DFT code for the band edges and the permittivity, and pydefect 0.10.1 for the correction", "known_error": "Twenty donors' levels were 0.15 eV from measured ones on average, but the seven deeper than 0.1 eV were 0.4 off and the worst 1.4; formation energies were 0.5 eV off for Schottky and Frenkel pairs, nearly all in halides, and a like calculation of neutral oxygen vacancies was 0.8 eV off."}, "notes": ["Charges from +1 to −1 were calculated, in a supercell of 48 atoms whose images lie 11.9 Å apart. There, at one mean-value k-point, away from Γ, VASP relaxed ten defect structures with PBEsol, and then, with r²SCAN+rVV10, the best at each charge that the defect held. A relaxation stops, often at its first step in the second functional, once it is predicted to gain under 4 meV more in the first or 8 meV in the second, and that gain is counted. One that runs out of steps may have up to 50 meV left. The size correction (after Kumagai and Oba) uses a static permittivity of 9.9 to 10.2 by axis.", "The remaining notes are on the crystal's structure and ground state.", "r²SCAN+rVV10 puts Cu's and Ag's filled d levels too high, so such a compound's gap is typically 0.6 to 1.1 eV too narrow, and can close.", "With spin–orbit coupling a gap in r²SCAN+rVV10 is usually too narrow, so it needn't be nearer the real one than the gap without."], "caution": "Some of these results are doubtful; see the notes after them.", "values": {"host_band_gap_eV": 1.82, "stable_charges": [1, 0, -1], "transition_levels": [{"charges": "+1/0", "above_valence_band_eV": 1.5, "below_conduction_band_eV": 0.33}, {"charges": "0/-1", "above_valence_band_eV": 1.5, "below_conduction_band_eV": 0.32}], "formation_energy_with_fermi_level_at_valence_band_top_eV": {"+1": -0.29, "0": 1.21, "-1": 2.71}, "formation_energy_with_fermi_level_in_mid_gap_eV": 0.63, "growth_for_these_energies": {"favours_the_defect": "most", "chemical_potentials_from_elements_at_0_K_eV": {"Si": 0.0, "Al": -1.23}, "in_equilibrium_with": ["solid CdTe from the Materials Project", "solid Ag₂Te from the Materials Project", "solid Si₂Te₃ from our own calculations"]}, "unpaired_electrons": {"+1": 0, "0": 1, "-1": 0}, "capture_of_a_carrier": {"charge_before": 0, "captures": "hole", "zero_phonon_line_eV": 1.5, "relaxation_energy_eV": 0.29, "mean_phonon_energy_meV": 16, "huang_rhys_factor": 18.2, "classical_barrier_to_nonradiative_capture_eV": 1.26, "emission_peak_if_radiative_eV": 1.21, "emission_width_at_300_K_eV": 0.29}}, "structure": {"cell": {"a": 6.43, "c": 12.526}, "sites": [["Ag", "2a", 0, 0, 0], ["Cd", "4d", 0, 0.5, 0.25], ["Al", "2b", 0, 0, 0.5], ["Te", "8i", 0.2391, 0.2391, 0.3825]], "relaxed_in": "r²SCAN+rVV10", "starting_structure": "a calculated one, made by putting other elements into a structure from the Materials Project or the Crystallography Open Database and relaxing it with the learned potential PET-OMat"}, "ground_state": {"method": "r²SCAN+rVV10", "program": "our DFT code", "energy_above_hull_meV_per_atom": 1, "magnetic_order": "none"}, "notes_on_the_results": {"notes": ["Aligned by the mean electrostatic potential, HSE06's valence-band top lies 0.27 eV below r²SCAN+rVV10's, and its conduction-band bottom 0.15 eV above r²SCAN+rVV10's, whose gap is 1.40 eV with the supercell's settings. These values leave out spin–orbit coupling, which narrows the ground state's gap by 0.20 eV. Unless it is said below, a deep level stays put while those edges move, so its depth changes by that edge's shift.", "At a charge of +1, it has 4 Te at 2.55 Å, where Al had 4 Te at 2.63 Å. At a charge of 0, with one unpaired electron and 80% of the atoms' spin on one Si and four Te, it has 4 Te at 2.65 Å, where Al had 4 Te at 2.63 Å. At a charge of −1, it has 3 Te at 2.67 Å, 2 Cd at 3.17 to 3.23 Å and 1 Ag at 3.19 Å, where Al had 4 Te at 2.63 Å (of which 1 Te is now 4.25 Å away), and lies 1.9 Å off the site.", "At a charge of 0 the defect can capture a hole from the valence-band top, which frees 1.50 eV. The atoms then move, by 3.7 amu^½ Å in mass-weighted distance, and give 0.29 eV to phonons, so the emission peaks at 1.21 eV. Of that relaxation, 0.05 eV is the correction for the cell's size, mostly for the ions' polarisation beyond it. The motion and its forces are only those within the cell. By the forces that set off that motion, the phonons' mean energy is 16 meV, and so the Huang–Rhys factor is 18. That makes the band 0.16 eV wide at half its height in the cold, and 0.29 eV at 300 K. The two states' parabolas cross 1.3 eV up, which is the classical barrier to capture without light. Any error in HSE06's gap passes into these energies. Stiff modes rule the phonons' mean energy, so the Huang–Rhys factor is a lower bound. In our tests in GaN, this method's emission peaks were 0.15 to 0.9 eV too low.", "These further numbers aren't settled. At a charge of 0 the search for a trapped electron found one that is bound by 0.44 eV, but only 24% of it lies on its leading atom. The distortion that traps the electron costs 0.32 eV, so that its light would peak at 1.07 eV.", "With the Fermi level less than 0.29 eV above the valence-band top its energy is below zero, so it would form until it had pushed the Fermi level back.", "The charge 0 is stable by only 0.01 eV, which is within this method's error, so it may not be stable at all. Only the nearest neighbours are listed, so longer bonds may be left out."]}, "run_times": {"this_property": ["Our DFT code, r²SCAN single point, 2 runs (8 atoms): 5 s (32 k-points) and 8 s (147 k-points) on 4 vCPUs.", "Our DFT code, r²SCAN single point with band energies, 3 runs (8 atoms): from 6 s (32 k-points, bands at 3 k-points) to 9 s (75 k-points, bands at 4 k-points) on 4 vCPUs, summing to 24 s.", "Our DFT code, HSE06 single point with band energies (8 atoms, 75 k-points, bands at 1 k-point): 62 s on 16 vCPUs (AMD EPYC).", "Our DFT code, r²SCAN DFPT Γ-point phonons, permittivity and Born charges with their ground state (8 atoms, 5×5×5 k-mesh, further k-points of its own for the field's response): 63 s on 16 vCPUs (AMD EPYC).", "pydefect, finite-size charge corrections, 17 runs: 2 to 3 s each on 4 vCPUs, summing to 38 s.", "Its runs, timed or not, include those on the perfect crystal, and any on an element, but not those behind its hull of competing phases."]}}